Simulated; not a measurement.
{"formula": "Hf3Al2N", "space_group": "P4_132", "property": "plasma frequency and Fermi velocity", "method": {"name": "r²SCAN", "program": "The DFT code and BoltzTraP2 26.3.1", "known_error": "In our tests on 28 metals, its plasma frequencies missed the measured ones by 13% in the median and were mostly too high, most of all in the magnets Fe and FeSn, at 1.7 and 2.6 times the measured."}, "notes": ["BoltzTraP2 interpolated the bands from 168 irreducible k-points. The sums over the Fermi surface are at 300 K, without spin–orbit coupling. The plasma frequency is Drude's, unscreened. All electrons are taken to have one mean free path λ, which isn't calculated. Correlations that make electrons heavier are left out.", "These are the figures of the magnetic order that is given, and can change much with that order."], "caution": "The crystal's structure or ground state is in some doubt; see the notes after the results.", "structure": {"cell": {"a": 7.289}, "sites": [["Hf", "12d", 0.125, 0.2068, 0.4568], ["Al", "8c", 0.0721, 0.0721, 0.0721], ["N", "4a", 0.375, 0.375, 0.375]], "relaxed_in": "r²SCAN", "starting_structure": "a calculated one from the Alexandria database"}, "values": {"plasma_frequency_eV": 2.24, "rms_fermi_velocity_1e5_m_per_s": 2.29, "resistivity_times_mean_free_path_1e-16_ohm_m2": 26.7, "spin_polarisation_of_current_percent": 25}, "ground_state": {"method": "r²SCAN", "program": "dft", "energy_above_hull_meV_per_atom": 59, "magnetic_order": "ferromagnetic", "kind_of_order_is_decided_in_this_method": false}, "notes_on_the_results": {"notes": ["The mean plasma frequency is 1.77 eV for the majority spin and 1.37 eV for the minority spin, which add in squares. In these sums the two spins have 0.16 and 0.43 states per eV and atom, with root-mean-square velocities of 3.50 and 1.64 × 10⁵ m/s. With one relaxation time, the current's spin polarisation is 25%, in favour of the majority spin.", "The remaining notes are on the crystal's structure and ground state.", "The magnetic order is undecided, since the lowest states are too close to rank with confidence. DFT often gives a metal weak moments that the real one lacks, so this one's may not be real."]}, "run_times": {"this_property": ["r²SCAN single point with band energies, 7 runs (24 atoms, 256 k-points, spin-polarised): from 37 s (bands at 19 k-points) to 4.9 min (bands at 320 k-points) on 16 vCPUs (AMD EPYC), summing to 19 min.", "BoltzTraP2, band interpolation and Boltzmann transport, 4 runs (24 atoms): from 3 s (16 bands, 19 irreducible k-points) to 5 s (17 bands, 168 irreducible k-points) on 4 vCPUs (Intel Xeon), summing to 15 s.", "Together these used 5.2 vCPU-hours."]}}